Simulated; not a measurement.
{"material": "amorphous SiO₂/largely crystalline HfO₂ with an oxide layer of 75% Sn and 25% Ag", "family": "dipole layers between amorphous silica and largely crystalline hafnia", "design": {"dopant": "Sn", "codopant": "Ag", "share": 25}, "added_cations_1e14_per_cm2": {"Ag": 1.81, "Sn": 5.44}, "method": "Learned potentials made this structure. NEP89 quenched the two films, and PET-MAD relaxed them, and then, with every mass set to 25 u, melted the middle of the stack at 5000 K, held it at 3200 K for 4.5 ps, cooled it to 1400 K in 9 ps and then to 100 K, and relaxed it. r²SCAN at 500 eV (PAW, Γ point, dipole correction) then relaxed it for up to 12 steps, towards 0.12 eV/Å. Atoms tagged 0 stayed where the potentials put them, and those tagged 2 moved as one body. The undoped stacks' and crystalline oxides' values were calculated beforehand in the DFT code, with the same PAW files. A threshold shift is the vacuum step of a blank, which is the same stack with a layer of HfO₂, less this stack's.", "check_against_measurements": "This method missed its check: for six elements, differences between mean shifts were 0.32 V off, where 0.25 was allowed and predicting no change gives 0.44. That supports a large change's direction, and not its size. The other quantities are unchecked. No measured shift was compared for Ag. No measured shift was compared for Sn.", "limits": "There is no silicon channel, gate metal or fixed charge, and the layer was put at the interface by hand. The potentials have no explicit long-range electrostatics. PET-MAD's energies favour large dipoles more than r²SCAN's do, so it probably exaggerates differences between layers. The slab's free faces can set its gap. The melt's height is fixed by an assumed volume for each oxide, which the added thickness mostly repeats.", "note": "This is one small glass. Its step scatters from glass to glass by 0.6 to 1.2 V, depending on the layer, so only the mean of many is a prediction. A state's shares are as the DFT code divides it among the atoms, and another division would give other shares.", "zero_of_the_shifts": "The blank only adds HfO₂ to HfO₂, which should shift nothing, yet its vacuum step lies 0.26 ± 0.05 V from that of the stack with no layer, for an unknown cause. So the zero of these shifts is unsure by about that much, and those from the blank were mostly more negative than the measured ones. This layer's mean shift is negative from the blank and positive from the stack with no layer, so the calculation doesn't show which way it moves a threshold.", "threshold_shift_of_all_cells_V": {"mean": -0.268, "standard_error": 0.071, "cells": 116, "mean_from_the_stack_with_no_layer": 0.018}, "r2SCAN": {"vacuum_step_hafnia_less_silica_eV": -2.196, "slab_gap_eV": 2.409, "highest_filled_state_shares": {"O": 0.35, "Si": 0.01, "Hf": 0.01, "Ag": 0.62, "Sn": 0.02}, "lowest_empty_state_shares": {"O": 0.57, "Si": 0.02, "Hf": 0.08, "Ag": 0.06, "Sn": 0.28}, "threshold_shift_V": 0.676, "largest_force_left_eV_per_angstrom": 0.052, "dopants": {"Ag": {"effective_coordination_number": 2.74, "oxygen_bond_angstrom": 2.31, "share_of_its_oxygens_on_Si": 0.33, "share_of_its_oxygens_on_Hf": 0.33}, "Sn": {"effective_coordination_number": 4.78, "oxygen_bond_angstrom": 2.019, "share_of_its_oxygens_on_Si": 0.42, "share_of_its_oxygens_on_Hf": 0.5}}, "Si_O_Si_bridges": 41, "oxygens_on_one_Si": 14, "O_O_bonds": 0}, "structure_from_the_learned_potentials": {"cell_angstrom": [10.5, 10.5, 29.0], "elements": "O Si O Si O O O Si O O Si Si O O Si Si O Si O Si O O O O O O Si O O Si Si O Si O O O O O O O O O Si O Si Si Si Si O O O O O O O O Si Si O O O O Si Si O O Si O O O O Si O O Hf O Hf O O O O O O O Hf Hf O Hf O O O O O O O O O O O Hf O Hf O O O Hf Hf O Hf O Hf O O O O Hf O O O O O Hf Hf Hf O Hf O Hf O O O O O Hf Hf O Hf Hf Hf O Hf O Hf O O O Ag Sn Ag O O O O O Sn Sn Sn O O O Sn O Sn O O", "tags": "100110101110011100010110001110011100100000011001011110001000101100111110121121111111111222122111222222212111222122212121222111112221211222211122111111111111111111111", "positions_angstrom": [[0.01, 4.778, 18.001], [8.084, 5.656, 6.563], [2.458, 1.23, 7.759], [1.725, 7.21, 15.208], [4.192, 6.174, 9.895], [4.621, 7.228, 5.468], [2.619, 3.178, 9.755], [8.967, 0.831, 7.148], [3.83, 7.313, 12.227], [5.643, 8.188, 10.374], [3.17, 3.222, 11.275], [7.81, 8.662, 6.765], [7.625, 8.585, 8.398], [8.486, 6.386, 10.86], [2.32, 7.923, 12.215], [6.556, 9.16, 9.5], [8.011, 5.58, 8.192], [2.859, 3.557, 5.73], [8.404, 7.239, 6.236], [7.656, 6.309, 12.29], [5.014, 1.647, 7.206], [7.947, 7.634, 13.23], [9.744, 3.278, 12.281], [6.356, 9.006, 6.133], [0.539, 3.223, 7.928], [4.599, 8.04, 7.932], [5.907, 2.674, 11.147], [9.346, 4.163, 9.867], [6.091, 6.175, 11.899], [5.016, 5.669, 5.882], [3.93, 6.607, 8.358], [7.338, 9.949, 10.641], [1.238, 7.394, 9.256], [1.556, 7.59, 13.616], [9.648, 1.973, 6.199], [4.716, 5.544, 7.46], [1.085, 1.102, 10.147], [10.43, 6.488, 8.916], [6.643, 5.344, 5.798], [5.637, 10.237, 8.721], [2.336, 6.854, 8.116], [2.965, 3.714, 7.342], [6.07, 1.26, 8.353], [8.732, 1.642, 10.628], [4.936, 6.951, 11.111], [10.417, 3.417, 6.409], [4.815, 8.59, 6.402], [7.381, 7.935, 14.75], [9.85, 0.458, 8.442], [6.98, 9.881, 18.61], [9.887, 9.85, 10.926], [1.96, 3.959, 12.069], [1.623, 7.308, 10.855], [3.967, 4.629, 5.135], [7.546, 1.38, 7.706], [0.984, 8.976, 9.007], [8.553, 0.174, 11.365], [3.644, 0.997, 6.617], [3.87, 9.921, 6.187], [9.304, 4.615, 6.178], [3.017, 1.703, 11.891], [1.226, 3.705, 5.427], [9.065, 5.718, 9.456], [8.728, 3.218, 11.024], [8.76, 9.914, 6.36], [3.258, 1.998, 5.371], [0.248, 10.31, 9.604], [7.878, 6.309, 17.988], [5.846, 2.224, 9.606], [7.973, 5.069, 13.282], [8.283, 0.359, 12.927], [2.073, 2.758, 8.294], [0.176, 1.977, 17.984], [3.32, 9.01, 22.043], [8.314, 8.422, 18.173], [8.329, 7.742, 20.119], [1.567, 7.896, 22.328], [1.488, 7.5, 20.119], [1.562, 2.326, 20.133], [0.672, 5.971, 15.458], [2.47, 9.533, 12.153], [5.616, 4.475, 16.354], [4.437, 1.143, 14.552], [5.038, 7.66, 20.184], [3.348, 1.105, 19.746], [3.421, 6.362, 19.66], [3.225, 7.95, 18.355], [10.318, 10.482, 23.431], [8.567, 4.08, 23.857], [5.066, 4.08, 23.865], [3.273, 6.697, 15.292], [8.569, 1.274, 23.806], [1.57, 9.334, 23.855], [8.804, 4.924, 20.243], [6.538, 2.37, 18.113], [1.845, 4.951, 19.73], [10.317, 9.01, 22.042], [8.566, 9.332, 23.857], [5.067, 6.523, 23.808], [3.319, 5.23, 23.433], [10.315, 1.233, 21.847], [3.32, 10.479, 23.434], [1.564, 6.524, 23.8], [2.251, 10.421, 15.357], [1.564, 1.276, 23.804], [1.461, 3.428, 18.147], [0.045, 5.884, 19.791], [10.222, 7.256, 18.214], [6.818, 10.48, 23.434], [3.32, 3.76, 22.042], [8.566, 2.644, 22.331], [8.583, 1.759, 20.115], [6.814, 3.761, 22.044], [3.319, 1.233, 21.851], [5.068, 9.331, 23.861], [1.26, 8.664, 18.32], [6.812, 6.484, 21.852], [1.753, 10.317, 19.467], [6.815, 9.012, 22.041], [3.43, 2.554, 18.23], [10.317, 6.482, 21.847], [8.566, 7.895, 22.331], [6.816, 5.229, 23.435], [10.406, 0.98, 19.625], [5.046, 2.47, 20.199], [6.556, 0.782, 13.896], [8.546, 7.828, 15.977], [4.954, 9.046, 18.658], [1.57, 4.082, 23.857], [3.319, 6.483, 21.85], [5.071, 1.274, 23.81], [4.975, 10.443, 20.141], [8.569, 6.521, 23.801], [5.114, 3.684, 18.351], [7.243, 5.961, 19.878], [10.319, 3.758, 22.042], [5.068, 7.893, 22.332], [1.569, 2.644, 22.33], [10.318, 5.23, 23.43], [9.863, 9.74, 18.585], [6.709, 1.163, 19.672], [5.406, 5.101, 19.717], [5.067, 2.643, 22.334], [6.816, 1.235, 21.85], [6.68, 9.388, 14.776], [2.111, 2.948, 16.194], [10.02, 2.606, 14.957], [4.834, 6.39, 16.412], [1.829, 4.191, 14.319], [1.351, 8.27, 16.371], [7.083, 2.453, 14.7], [3.742, 5.373, 17.859], [7.204, 3.613, 11.314], [0.899, 1.359, 13.541], [0.813, 2.188, 11.785], [3.286, 1.294, 16.281], [7.088, 4.418, 14.928], [8.782, 4.344, 15.891], [4.676, 3.708, 11.43], [5.841, 7.836, 17.353], [2.707, 0.438, 13.493], [5.862, 1.431, 12.156], [9.546, 5.975, 16.651], [3.922, 0.141, 17.802], [6.388, 6.584, 15.018]]}, "structure_after_r2SCAN": {"cell_angstrom": [10.5, 10.5, 29.0], "elements": "O Si O Si O O O Si O O Si Si O O Si Si O Si O Si O O O O O O Si O O Si Si O Si O O O O O O O O O Si O Si Si Si Si O O O O O O O O Si Si O O O O Si Si O O Si O O O O Si O O Hf O Hf O O O O O O O Hf Hf O Hf O O O O O O O O O O O Hf O Hf O O O Hf Hf O Hf O Hf O O O O Hf O O O O O Hf Hf Hf O Hf O Hf O O O O O Hf Hf O Hf Hf Hf O Hf O Hf O O O Ag Sn Ag O O O O O Sn Sn Sn O O O Sn O Sn O O", "tags": "100110101110011100010110001110011100100000011001011110001000101100111110121121111111111222122111222222212111222122212121222111112221211222211122111111111111111111111", "positions_angstrom": [[0.404, 4.683, 17.788], [8.084, 5.656, 6.563], [2.458, 1.23, 7.759], [2.064, 7.082, 15.024], [4.269, 6.17, 9.877], [4.621, 7.228, 5.468], [2.68, 3.163, 9.732], [8.967, 0.831, 7.148], [3.944, 7.304, 12.177], [5.749, 8.2, 10.403], [3.184, 3.199, 11.261], [7.81, 8.662, 6.765], [7.625, 8.585, 8.398], [8.509, 6.545, 10.742], [2.443, 7.903, 12.105], [6.595, 9.194, 9.495], [8.011, 5.58, 8.192], [2.859, 3.557, 5.73], [8.404, 7.239, 6.236], [7.768, 6.415, 12.186], [5.014, 1.647, 7.206], [8.055, 7.754, 13.08], [9.815, 3.302, 12.343], [6.356, 9.006, 6.133], [0.539, 3.223, 7.928], [4.599, 8.04, 7.932], [5.916, 2.61, 11.16], [9.301, 4.217, 9.949], [6.197, 6.143, 11.87], [5.016, 5.669, 5.882], [3.93, 6.607, 8.358], [7.42, 10.047, 10.555], [1.238, 7.395, 9.228], [1.721, 7.55, 13.508], [9.648, 1.973, 6.199], [4.716, 5.544, 7.46], [1.142, 1.125, 10.066], [10.43, 6.488, 8.916], [6.643, 5.344, 5.798], [5.637, 10.237, 8.721], [2.336, 6.854, 8.116], [2.965, 3.714, 7.342], [6.07, 1.26, 8.353], [8.882, 1.684, 10.677], [5.048, 6.928, 11.076], [10.417, 3.417, 6.409], [4.815, 8.59, 6.402], [7.586, 7.931, 14.646], [9.85, 0.458, 8.442], [7.424, 9.753, 18.31], [9.969, 9.867, 10.917], [1.947, 3.968, 11.984], [1.702, 7.284, 10.794], [3.967, 4.629, 5.135], [7.546, 1.38, 7.706], [0.984, 8.976, 9.007], [8.638, 0.187, 11.34], [3.644, 0.997, 6.617], [3.87, 9.921, 6.187], [9.304, 4.615, 6.178], [2.992, 1.706, 11.919], [1.226, 3.705, 5.427], [9.066, 5.744, 9.433], [8.758, 3.252, 11.126], [8.76, 9.914, 6.36], [3.258, 1.998, 5.371], [0.288, 10.327, 9.573], [8.35, 6.241, 17.738], [5.9, 2.254, 9.596], [8.268, 5.182, 13.106], [8.336, 0.306, 12.897], [2.073, 2.758, 8.294], [0.76, 1.928, 17.697], [3.799, 8.902, 21.77], [8.836, 8.38, 17.896], [8.836, 7.654, 19.85], [2.047, 7.788, 22.055], [1.926, 7.431, 19.87], [2.064, 2.26, 19.877], [0.998, 5.881, 15.307], [2.585, 9.51, 12.058], [5.997, 4.393, 16.171], [4.502, 0.872, 14.422], [5.522, 7.544, 19.923], [3.809, 0.969, 19.502], [3.863, 6.238, 19.421], [3.672, 7.796, 18.129], [10.798, 10.375, 23.158], [9.046, 3.973, 23.584], [5.545, 3.972, 23.592], [3.585, 6.483, 15.014], [9.049, 1.167, 23.533], [2.05, 9.227, 23.582], [9.195, 4.868, 19.989], [6.973, 2.206, 17.818], [2.234, 4.899, 19.555], [10.797, 8.903, 21.769], [9.046, 9.225, 23.584], [5.547, 6.416, 23.534], [3.799, 5.122, 23.16], [10.794, 1.126, 21.574], [3.799, 10.372, 23.161], [2.044, 6.417, 23.527], [2.115, 10.676, 15.361], [2.043, 1.168, 23.531], [1.978, 3.472, 17.938], [0.432, 5.846, 19.532], [10.704, 7.196, 17.921], [7.298, 10.373, 23.16], [3.8, 3.653, 21.769], [9.046, 2.537, 22.058], [9.056, 1.649, 19.816], [7.293, 3.654, 21.771], [3.799, 1.126, 21.578], [5.548, 9.224, 23.588], [1.737, 8.596, 18.086], [7.292, 6.376, 21.578], [2.194, 10.224, 19.29], [7.295, 8.904, 21.768], [3.895, 2.38, 17.968], [10.797, 6.375, 21.574], [9.046, 7.788, 22.058], [7.296, 5.122, 23.162], [10.904, 0.935, 19.326], [5.523, 2.36, 19.927], [6.611, 0.703, 13.809], [8.847, 7.803, 15.766], [5.398, 8.921, 18.373], [2.05, 3.975, 23.584], [3.799, 6.376, 21.577], [5.551, 1.167, 23.536], [5.449, 10.325, 19.858], [9.049, 6.414, 23.528], [5.57, 3.538, 18.076], [7.65, 5.919, 19.594], [10.798, 3.651, 21.769], [5.547, 7.786, 22.059], [2.049, 2.537, 22.057], [10.798, 5.123, 23.157], [10.348, 9.704, 18.291], [7.182, 1.037, 19.388], [5.84, 5.005, 19.393], [5.546, 2.536, 22.061], [7.296, 1.128, 21.576], [6.816, 9.342, 14.785], [2.64, 3.066, 16.013], [10.358, 2.32, 15.068], [5.108, 6.234, 16.189], [2.053, 4.009, 14.158], [1.893, 8.209, 16.152], [7.111, 2.43, 14.506], [4.012, 5.159, 17.645], [7.216, 3.51, 11.469], [0.778, 1.118, 13.344], [0.797, 2.171, 11.713], [3.529, 1.239, 16.154], [7.414, 4.357, 14.673], [9.088, 4.22, 15.672], [4.695, 3.653, 11.469], [6.182, 7.57, 17.172], [2.642, 0.374, 13.44], [5.852, 1.307, 12.086], [9.886, 5.835, 16.432], [4.252, -0.054, 17.541], [6.659, 6.52, 14.839]]}, "run_times": ["melt and quench of 2 cells with the learned potential PET-MAD, 64 runs (165 atoms): 2,189 to 5,012 s each on 4 vCPUs (AMD EPYC, Intel Xeon).", "r²SCAN relaxation, 127 runs (165 atoms): 136 to 1,533 s each on 16 vCPUs (AMD EPYC, Intel Xeon).", "HSE06 single point, 4 runs (165 atoms): 758 to 1,166 s each on 16 vCPUs (Intel Xeon)."]}